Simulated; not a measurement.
{"formula": "KTlO", "space_group": "C2/m", "property": "spin–orbit splittings at the band edges", "method": {"name": "r²SCAN with spin–orbit coupling", "program": "dft", "known_error": "In our tests on 11 semiconductors with no atom heavier than tellurium, r²SCAN's split-off energies were typically 5% under the measured ones (in Carrier and Wei, arXiv:cond-mat/0403409), while its gaps are usually too narrow, and its spin splittings have had only one test against measurement (Sakano et al., arXiv:1205.3005)."}, "notes": ["The bands, and so the gap, were made self-consistent with spin–orbit coupling, with no atom moved.", "The crystal has an inversion, which with time reversal keeps every level twofold, so no band's spins are split.", "Coordinates of k are in the reciprocal axes of the conventional cell.", "The remaining notes are on the crystal's structure and ground state.", "The gap in r²SCAN is typically 20 to 30% too narrow, by our tests."], "structure": {"cell": {"a": 12.985, "b": 3.622, "c": 6.254, "beta": 106.86}, "sites": [["K", "4i", 0.1299, 0, 0.3473], ["Tl", "4i", 0.3621, 0, 0.1519], ["O", "4i", 0.2503, 0, 0.7837]], "relaxed_in": "r²SCAN", "starting_structure": "a measured one from the Crystallography Open Database"}, "values": {"r²SCAN_gap_without_the_coupling_eV": 1.5, "r²SCAN_gap_with_the_coupling_eV": 1.48, "valence_top_at": "near k = (0.01, 0.36, 0)", "conduction_bottom_at": "near k = (0.78, 0, 0.33)", "valence_spin_splitting_meV": 0, "valence_spin_splitting_coefficient_α_eV_Å": 0, "conduction_spin_splitting_meV": 0, "conduction_spin_splitting_coefficient_α_eV_Å": 0}, "ground_state": {"method": "r²SCAN", "program": "dft", "energy_above_hull_meV_per_atom": 0, "magnetic_order": "none"}, "notes_on_the_results": {"notes": ["Without the coupling, neither edge is a threefold level that lies clear of the other bands, so no split-off energy is given."]}, "run_times": {"this_property": ["r²SCAN+SOC single point with band energies (6 atoms, 80 k-points, with a search for the band edges over many further k-points): 10 s on 16 vCPUs (AMD EPYC)."]}}